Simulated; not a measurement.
{"formula": "La4Si2O7S3", "space_group": "I4_1/amd", "property": "point defect", "of": {"defect": "F on S's site", "site": ["S", "4a", 0, 0.75, 0.125]}, "method": {"name": "HSE06 supercell at one k-point, with the atoms held where r²SCAN left them after a search in PBEsol, and corrected for its size", "program": "VASP 6.6.1, with our DFT code for the band gap and the permittivities, and pydefect 0.10.1 for the correction"}, "notes": ["Charges from +1 to −1 were calculated, in a supercell of 64 atoms whose images lie 11.2 Å apart. There, at one mean-value k-point, away from Γ, VASP relaxed twelve defect structures with PBEsol, and then, with r²SCAN, the best at each charge that the defect held. A relaxation stops, often at its first step in the second functional, once it is predicted to gain under 4 meV more in the first or 8 meV in the second, and that gain is counted. One that runs out of steps may have up to 50 meV left. The size correction (after Kumagai and Oba) uses a static permittivity of 17.3 to 18.4 by axis. Of three sites it is on the one that is lowest at a charge of +1, by 0.51 and 0.58 eV in PBEsol. Its other charges were started only there, and on another site its levels may differ.", "Only the nearest neighbours are listed, so longer bonds may be left out.", "The remaining notes are on the crystal's structure and ground state.", "The gap in r²SCAN is typically 20 to 30% too narrow, by our tests."], "caution": "Some of these results are doubtful; see the notes after them.", "structure": {"origin_choice": 2, "cell": {"a": 12.159, "c": 14.443}, "sites": [["La", "16g", 0.1709, 0.4209, 0.875], ["La", "16h", 0, 0.0124, 0.3424], ["Si", "16h", 0, 0.1266, 0.0977], ["O", "8e", 0, 0.25, 0.1435], ["O", "16h", 0, 0.0264, 0.1742], ["O", "32i", 0.1164, 0.11, 0.044], ["S", "4a", 0, 0.75, 0.125], ["S", "4b", 0, 0.25, 0.375], ["S", "16f", 0.3506, 0, 0]], "relaxed_in": "r²SCAN", "starting_structure": "a measured one from the Crystallography Open Database"}, "values": {"host_band_gap_eV": 3.74, "stable_charges": [1, 0], "further_charges_may_be_stable": true, "transition_levels": [{"charges": "+1/0", "above_valence_band_eV": null, "below_conduction_band_eV": null}]}, "ground_state": {"method": "r²SCAN", "program": "our DFT code", "energy_above_hull_meV_per_atom": 0, "magnetic_order": "none"}, "notes_on_the_results": {"notes": ["VASP then ran HSE06 on two of the defect's structures and on the perfect cell, with the atoms held. Those are the states that were stable in r²SCAN or might become so, and the hybrid hasn't tested any other charge. The valence-band top is the perfect cell's highest level, moved by r²SCAN's step from its k-point to the true top, and the gap of 3.7 eV is HSE06's by our DFT code.", "As the Fermi level rises through the gap, the defect's charge goes from +1 to 0. (+1/0) isn't settled: at a charge of 0, no state was found that holds its electron, but with a calculated band mass of 4.4 free-electron masses that would be bound too tightly for a hydrogen-like model. It isn't known whether the defect can turn negative.", "Counting from the valence-band top, the study from r²SCAN's energies, in the same gap, has (+1/0) not settled.", "At a charge of +1, it has 2 La at 2.51 Å, 11 O at 2.90 to 3.49 Å and 3 Si at 3.31 to 3.59 Å, where S had 4 La at 2.94 Å, 12 O at 3.29 to 3.43 Å and 4 Si at 3.55 Å (of which 2 La are now 3.50 Å away, 1 Si is now 3.78 Å away and 1 O is now 3.95 Å away), and lies 0.6 Å off the site.", "In HSE06 some of the charge is in a band at a charge of 0, so that state is left out.", "Much of the conduction-band bottom lies on La, whose 4f levels r²SCAN misplaces, so the defect's levels are less sure than usual. At a charge of −1 the extra electrons spread widely from each of the search's usual starting structures that settled in PBEsol, whose conduction band lies too low. So four distorted starting structures were relaxed again at a k-point where that band lies 0.19 eV higher. None gave a settled structure with those electrons localised in the gap. A DX centre isn't ruled out.", "These further numbers aren't settled. A state at a charge of 0 isn't counted, since some of the charge is in a band. If it is counted, then by HSE06's own states, at +1 and 0, (+1/0) lies 0.20 eV below the conduction-band bottom. The energy of so spread an electron depends on the cell. At its one k-point, the perfect crystal's lowest empty level lies 0.11 eV above the conduction-band bottom, and the electron gains up to 0.12 eV by exchange with itself.", "HSE06 often makes so wide a gap too narrow, by a few tenths of an eV or, in the widest, by over 2 eV, so levels may lie further from one edge or both than is given, and one just inside the true gap may be missed."], "on_the_method": {"known_error": "Twenty donors' levels were 0.13 eV from measured ones on average, but the eight deeper than 0.1 eV were 0.3 off and the worst 1.2."}}, "run_times": {"this_property": ["Our DFT code, r²SCAN single point (64 atoms, 2×2×2 k-mesh): 18 s on 4 vCPUs (AMD EPYC 9R45).", "Our DFT code, HSE06 single point with band energies (64 atoms, 2×2×2 k-mesh, bands at 1 k-point): 7.5 min on 32 vCPUs (Intel Xeon).", "Our DFT code, r²SCAN single point with band energies (64 atoms, 16 k-points, bands at 4 k-points): 15 s on 16 vCPUs (Intel Xeon).", "Our DFT code, r²SCAN DFPT Γ-point phonons, permittivity and Born charges with their ground state (64 atoms, 16 k-points, further k-points of its own for the field's response): 5.3 min on 16 vCPUs (AMD EPYC).", "pydefect, finite-size charge corrections, 14 runs: 1 to 3 s each on 4 vCPUs, summing to 29 s.", "Its runs, timed or not, include those on the perfect crystal, and the semilocal search for the defect's structures."]}}